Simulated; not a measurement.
{"formula": "Ti2Co", "space_group": "Cmcm", "property": "magnetocrystalline anisotropy and orbital moments", "method": {"name": "r²SCAN with spin–orbit coupling, in the projected form, by second variation, summed by tetrahedra", "program": "dft", "known_error": "On 20 ferromagnetic metals in our tests, given their measured structures and orders, it had the measured easy direction for 16 and the anisotropy constant within a factor of two for 10, but another order can reverse its sign. r²SCAN has no unique form for spins that can tilt. On 60 random magnets with small cells, in the DFT code but with smearing, older PAW data and coarser k-meshes, the spin–orbit part in its multicollinear form, which we trust less, differed from the projected form's by a median of 21%, and had the other sign for 6. In the projected form, second variation came within 10% of self-consistent runs for 56 of the 58 of those that had both."}, "notes": ["The anisotropy is for 0 K, and includes the dipolar energy. We haven't tested the orbital moments against measurements.", "An element's sites are numbered as they come in the structure.", "The remaining notes are on the crystal's structure and ground state.", "r²SCAN puts the magnetic metals Cr, Fe and Co too low in energy beside many of their compounds, so one that has been made can seem unstable, most of all where that element is among its competing phases.", "r²SCAN can give a metal moments that are too large, or that the real one lacks, and can choose the wrong order."], "caution": "The crystal's structure or ground state is in some doubt; see the notes after the results.", "values": {"anisotropy_constant_MJ_per_m3": 0.084, "anisotropy_energy_meV_per_magnetic_atom": 0.023, "easy_axis": "a", "hard_axis": "b", "direction_is_clear_of_the_k_point_error": true, "orbital_moments_μB": {"spins along a": {"Ti1": -0.012, "Ti2": -0.011, "Co": 0.044}, "spins along c": {"Ti1": -0.009, "Ti2": -0.012, "Co": 0.044}}}, "structure": {"cell": {"a": 3.073, "b": 13.216, "c": 4.283}, "sites": [["Ti", "4c", 0, 0.0779, 0.25], ["Ti", "4c", 0, 0.7631, 0.25], ["Co", "4c", 0, 0.4216, 0.25]], "relaxed_in": "r²SCAN", "starting_structure": "a calculated one from the Open Quantum Materials Database"}, "ground_state": {"method": "r²SCAN", "program": "dft", "energy_above_hull_meV_per_atom": 43, "magnetic_order": "ferrimagnetic"}, "notes_on_the_results": {"notes": ["Spin–orbit coupling is added to the collinear state by second variation. In r²SCAN the spin moments within atomic spheres are Ti1 −0.33, Ti2 −0.50, Co 1.36 μB. The magnetic atoms are taken to be those of Co.", "The easiest direction is a. Spins along c cost 0.0229 meV per magnetic atom more, and along b, the hardest, 0.0309. The barrier between the first two is K = 0.084 MJ/m³, to within about 0.003 from the k-points and how they are summed.", "In meV per magnetic atom, the energy along c less that along a is made of +0.0224 from spin–orbit coupling in second variation with smearing, −0.0016 from removing the smearing and +0.0021 from the dipolar fields between the atoms (without a sample's shape). Half the change in each element's spin–orbit energy is Ti +0.0016, Co +0.0204. That splits what two elements cause together equally between them, and would add up to the first part if second order were exact.", "Orbital moments are means over a site's atoms, projected on orthogonalised (Löwdin) atomic orbitals, in second variation, and positive where parallel to the atom's spin.", "The dipolar part is summed over the spin density of the run without spin–orbit coupling. It leaves out each atom's field on itself, taking an atom to be all the points that lie nearest to it. With touching spheres as the atoms, it would be +0.0018 meV per magnetic atom, in place of +0.0021.", "In its projected form, r²SCAN sees the spin density only along the direction that is being tested, so a tilt of the spins away from that direction has no exchange field.", "The finest k-mesh has 5,400 points. The directions' energies are summed on it by tetrahedra, which have no smearing but converge more slowly with the k-mesh. The density, the spin and orbital moments and the elements' shares have a Gaussian smearing of 0.1 eV. The PAW data and the cutoff, of 561 eV, are the defaults of the DFT code.", "The remaining notes are on the crystal's structure and ground state.", "Another structure of this formula, one built by analogy with a form of Ti₂Rh, in space group I4/mmm, lies 29 meV per atom below the crystal."]}, "run_times": {"this_property": ["r²SCAN single point (6 atoms, 675 k-points, spin-polarised): 45 s on 4 vCPUs (Intel Xeon).", "NumPy and SciPy, dipolar sum over the spin density: 5 s on 4 vCPUs (Intel Xeon).", "r²SCAN single point with force-theorem magnetic anisotropy, continued from the converged state (6 atoms, 675 k-points, 5,400-point k-mesh for the non-self-consistent bands, spin-polarised): 6.9 min on 4 vCPUs (Intel Xeon).", "Together these used 31 vCPU-minutes."]}}